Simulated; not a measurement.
{"formula": "BaSrGa2Si2", "space_group": "P-3m1", "property": "phonon-limited electrical resistivity", "method": {"name": "Harmonic phonons and their coupling to the electrons by linear response in r²SCAN, without spin–orbit coupling, and then the Boltzmann equation, whose result our own script scales to the converged plasma energy", "program": "dft", "known_error": "In our tests it gave 0.35 to 1.6 times the measured resistivities of 37 compounds, and typically 0.85 times."}, "notes": ["Ba and Sr are ordered here on sites with like surroundings, over which a real sample may mix them at random. The resistivity is the ordered model's. Scattering by disorder is left out, and can far outweigh the phonons', so the disordered alloy's may be many times higher.", "The mesh of phonons stands for a supercell 12 Å wide. The electrons' smearing of 0.4 eV, with which the phonons were calculated, can hide a weak charge-density wave. For the sums over the Fermi surface, the phonons and their coupling were interpolated onto a much denser mesh.", "The resistivity that is given without an axis is the inverse of the conductivity's mean over directions, the mean free path is a mean too, and the plasma energy a root mean square.", "In our tests on 20 superconductors, λ in r²SCAN was typically 1.5 times the value inferred from experiment."], "caution": "Some of these results are doubtful; see the notes after them.", "structure": {"cell": {"a": 4.197, "c": 9.944}, "sites": [["Ba", "1a", 0, 0, 0], ["Sr", "1b", 0, 0, 0.5], ["Ga", "2d", "1/3", "2/3", 0.2546], ["Si", "2d", "1/3", "2/3", 0.7343]], "relaxed_in": "r²SCAN", "starting_structure": "a calculated one from the Alexandria database"}, "values": {"resistivity_300K_microohm_cm": 130, "resistivity_by_axis_300K_microohm_cm": {"a": 94, "c": 360}, "resistivity_rise_300K_percent_per_K": 0.34, "resistivity_77K_microohm_cm": 29, "resistivity_of_8nm_wire_along_best_of_three_axes_300K_microohm_cm": 110, "current_weighted_mean_free_path_300K_nm": 1.8, "drude_lifetime_300K_fs": 3.0, "electronic_thermal_conductivity_by_wiedemann_franz_300K_W_per_m_K": 5.8, "plasma_energy_eV": 3.6, "plasma_energy_by_axis_eV": {"a": 4.1, "c": 2.5}, "root_mean_square_fermi_speed_1e6_m_per_s": 0.58, "states_of_both_spins_at_fermi_level_per_eV_per_atom": 0.37, "electron_phonon_coupling_lambda": 1.55, "transport_electron_phonon_coupling": 1.43, "phonon_energy_below_which_half_of_the_transport_coupling_lies_meV": 4.8, "phonon_energy_below_which_half_of_the_resistivity_at_77K_lies_meV": 4.6}, "ground_state": {"method": "r²SCAN", "program": "dft", "energy_above_hull_meV_per_atom": 2, "magnetic_order": "none"}, "notes_on_the_results": {"notes": ["In μΩ cm, the resistivity is 1207 times the transport coupling, λ_tr, over the square of the plasma energy in eV, times 0.99 for how fully 300 K excites the phonons, and times 0.96 for the rest: the current favours the states that scatter least, and the bands change within kT of the Fermi level. The rise with temperature and the value at 77 K are by Ziman's formula, which at 77 K lay 10 to 80% above the full Boltzmann equation in our tests.", "The mean free path is so short that a real crystal's resistivity would begin to saturate, below the value given. The wire is a square one along a, the best of three directions at right angles, whose walls scatter every electron diffusely. Wires in other directions may differ: in our two tests on cubic metals, they gave up to 7% more in NiAl, and about twice as much in ReO₃.", "The mean free path isn't scaled to the converged plasma energy, and its convergence with the mesh for the Fermi surface wasn't checked. With an eighth of the points on the mesh for the Fermi surface, the resistivity comes out within 1%, and changes by up to 3% along single directions, and the wire's differs by under 1%. The full mesh's density of states is within 3% of the converged one. The phonons' own mesh wasn't refined. The phonons were calculated directly at none of the wavevectors that would double the primitive cell, so an instability there could be missed.", "Its λ is over 1.3, and one so large is often overstated. In our test, three compounds with one got about two to four times the λ that measurements give. The resistivity rises with λ."]}, "run_times": {"this_property": ["r²SCAN single point, 2 runs (6 atoms): 3 s (72 k-points) and 7 s (576 k-points) on 4 vCPUs (AMD EPYC).", "r²SCAN relaxation (6 atoms, 243 k-points, 2 steps): 6 s on 4 vCPUs (AMD EPYC).", "r²SCAN DFPT electron–phonon coupling with its ground state, Boltzmann resistivity and Eliashberg equations (6 atoms, 243 k-points, 9-point q-mesh, 4,608-point fine k- and q-mesh): 47 min on 16 vCPUs (Intel Xeon).", "Together these used 13 vCPU-hours."]}}